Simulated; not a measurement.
{"formula": "KLiSO4", "space_group": "P31c", "property": "lattice thermal conductivity", "of": {"temperature_K": 300}, "method": {"name": "the phonons' Boltzmann equation with three-phonon, four-phonon and isotope scattering, and wave-like tunnelling between branches, on forces from r²SCAN", "program": "The DFT code, phono3py 4.13 and FourPhonon 1.3, with our own scripts for the force constants", "known_error": "In our tests near 300 K, some in PBEsol, crystals that were too anharmonic for this method or had imaginary modes came out at 0.3 to 4 times the measured value."}, "notes": ["The crystal is taken as perfectly ordered, and any mixing of its elements on one kind of site, as in a solid solution, would usually lower the conductivity, and greatly if their masses differ widely.", "An element's sites are numbered in the order in which the structure lists them.", "Wavevectors q are in the reciprocal axes of the conventional cell.", "The remaining notes are on the crystal's structure and ground state.", "The gap in r²SCAN is typically 20 to 30% too narrow, by our tests."], "caution": "Some of these results are doubtful; see the notes after them.", "values": {"conductivity_W_per_m_K": null}, "structure": {"cell": {"a": 5.11, "c": 8.706}, "sites": [["K", "2a", 0, 0, 0], ["Li", "2b", "1/3", "2/3", 0.1872], ["S", "2b", "1/3", "2/3", 0.7984], ["O", "2b", "1/3", "2/3", 0.9685], ["O", "6c", 0.0575, 0.3945, 0.7432]], "relaxed_in": "r²SCAN", "starting_structure": "a calculated one from the Materials Project"}, "ground_state": {"method": "r²SCAN", "program": "dft", "energy_above_hull_meV_per_atom": 0, "magnetic_order": "none"}, "notes_on_the_results": {"notes": ["The conductivity isn't settled, since at 300 K the calculated widths of its phonons are on average 38.2% of their frequencies, counting none as over 100%, and we trust this perturbation theory only up to 8%. Without four-phonon scattering, whose calculated rates are unsure once they are so high, the mean width would be 12.7%. The fitted force constants give no imaginary phonon.", "The solution itself came to 0.85 W/(m K), as a mean over directions. That and the figures below may be far off, and count as no values. In our tests, crystals that were too anharmonic mostly came out at 0.4 to 0.9 times their measured conductivities, but CuI at 4 times. The force constants were fitted to the forces in 100 randomly displaced supercells, with Born charges found by perturbation theory with r²SCAN.", "By direction, the solution came to 0.79 W/(m K) in the plane of a and b, and 0.97 along c.", "The heat capacity is 2.00 MJ/(m³ K). In displacements as large as classical thermal motion's, the cubic forces are 15% of the harmonic ones. The strongest bonds set that figure, which says little of a loosely held atom. Over all the modes, most of which carry little heat, the phonons' widths are on average 38.2% of their frequencies, and would be 12.7% without four-phonon scattering. Four-phonon collisions make 56% of the scattering of those that carry the heat.", "Half of the heat is carried by phonons below 125 cm⁻¹, and nine tenths below 451, in a spectrum that reaches 1201 and whose widest gap runs from 643 to 1008. Half is carried by free paths of over 0.22 nm, in modes that hold 9.6% of the heat capacity. Half is carried by phonons that are faster than 1.6 km/s, and half by those that live longer than 0.20 ps. These medians follow whichever modes still carry the heat, so more scattering can raise them.", "By frequency, in steps of 50 cm⁻¹ from zero, the shares of the heat are 26, 17, 15, 14, 4, 0, 0, 1, 13 and 7%, with 3% above 500. By branch, counted from the lowest at each wavevector, the first 6 carry 8, 15, 8, 2, 3 and 3%, and the other 36 together 61%.", "These are the 8 modes with the largest shares of the heat on this mesh of 605 wavevectors, each with its number of equivalent wavevectors, its frequency, speed and lifetime, and their joint share: branch 2 at q = (1/11, 0, 0), ×6, 22 cm⁻¹, 3.1 km/s, 1.5 ps, 6.0%; branch 3 at q = (0, 0, 1/5), ×2, 45 cm⁻¹, 5.8 km/s, 0.93 ps, 5.6%; branch 2 at q = (1/11, 0, 1/5), ×12, 31 cm⁻¹, 3.2 km/s, 0.49 ps, 4.0%; branch 7 at q = (0, 0, 2/5), ×2, 87 cm⁻¹, 5.0 km/s, 0.79 ps, 2.2%; branch 1 at q = (1/11, 0, 1/5), ×12, 23 cm⁻¹, 3.0 km/s, 0.23 ps, 1.7%; branch 1 at q = (1/11, 0, 0), ×6, 12 cm⁻¹, 2.1 km/s, 0.81 ps, 1.5%; branch 2 at q = (2/11, 0, 1/5), ×12, 43 cm⁻¹, 2.9 km/s, 0.20 ps, 1.0%; branch 10 at q = (1/11, 0, 2/5), ×12, 122 cm⁻¹, 2.2 km/s, 0.32 ps, 0.9%. The modes nearest Γ also stand for the longer waves that the mesh misses, so their shares, and those of the lowest frequencies, depend on the mesh. The four-phonon rates are sampled at random, so the lifetime and share of a mode that is scattered mostly that way can be far off.", "It would be 29% higher without four-phonon scattering, 1% higher with one isotope of each element, and the same by relaxation times. Tunnelling between modes gives 90% of it, or 0.77 W/(m K), which is left out of the shares of the heat above. In grains of 100 nm, whose walls scatter every phonon, it is 0.85 W/(m K), or 100% as much. That includes 0.77 W/(m K) of tunnelling, which was calculated again with the walls' scattering added to the modes' widths. Of the heat in those grains, tunnelling aside, half is carried below 126 cm⁻¹ and nine tenths below 451, and the lowest three branches carry 31%. With tunnelling, the conductivity within such a grain is 0.79 W/(m K) along a, 0.79 along b and 0.97 along c. Tunnelling isn't calculated again for the mean values without four-phonon scattering and with one isotope of each element, but is held at 0.77 W/(m K).", "By the fitted force constants, the lowest optical mode at Γ is 42 cm⁻¹, with 96% of its kinetic energy on O (60% on O2 and 37% on O1); and the lowest mode of the waves that double the cell, at A, is 45 cm⁻¹, moving the atoms mostly perpendicular to c, with 61% of its kinetic energy on O (58% on O2), 19% on S and 16% on K. A mode can be low because its atoms are heavy, so these shares needn't show which atom is held most loosely.", "At 300 K its phonons are strongly damped. Heat then also shifts their frequencies, which is left out, and can change the value by a third or more. The widths and the four-phonon share may be too high, and the conductivity too low, since the crystal has stiff bonds, with phonons up to 1201 cm⁻¹, and where such bonds swing, as in a molecular ion, this method can overstate four-phonon scattering.", "A separate calculation of its harmonic spectrum, by frozen waves, found no imaginary mode at its own wavevectors."]}, "run_times": {"this_property": ["Drawing of randomly displaced supercells: 2 s on 4 vCPUs (Intel Xeon).", "r²SCAN single point, 72 runs: from 7 s (70 atoms, 4 k-points) to 12 s (70 atoms, 6 k-points) on 16 vCPUs (AMD EPYC), summing to 11 min.", "r²SCAN single point, 32 runs: from 10 s (42 atoms, 6 k-points) to 20 s (56 atoms, 6 k-points) on 4 vCPUs (AMD EPYC), summing to 8.4 min.", "r²SCAN DFPT permittivity and Born charges with their ground state (14 atoms, 48 k-points, further k-points of its own for the field's response): 13 s on 16 vCPUs (AMD EPYC).", "phono3py and FourPhonon, phonon Boltzmann transport with three-phonon scattering and randomly sampled four-phonon processes, after a fit of force constants to given forces (14 atoms, 605 three-phonon q-points): 3.9 min on 16 vCPUs (AMD EPYC).", "Together these used 4.5 vCPU-hours."]}}